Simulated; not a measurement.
{"property": "binding of a point defect to a dislocation", "host": "Si", "host_structure": "diamond-cubic", "dislocation": "Lomer edge dislocation", "burgers_vector": "1/2⟨110⟩, 3.85 Å long", "line": "⟨110⟩", "glide_plane": "{001}", "form": "5/7 ring (rings as seen along the line)", "defect": "interstitial N", "series": ["Interstitials at the Lomer edge dislocation in Si, by defect", "Interstitial N at the dislocations of Si, by dislocation", "Interstitial N at the Lomer edge dislocation in diamond-cubic elements, by host"], "definition": "The defect's energy in the perfect crystal less that at its best place found at the core, each over the same cell without it, so that a positive value means attraction. The defect is defined by the atoms added and removed, and may take any shape. The main value has the Fermi level at the middle of each method's own gap, and on each side the charge that HSE06 makes stable there, among those found. The cores' own bands keep their filling.", "cell": "A periodic cell of 560 atoms, 15.4 Å long along the line, has two straight dislocations of opposite sign. Each lies 19 Å from the nearest other, and the cell was strained to cancel its mean stress, except along the line. One dislocation takes the defect.", "method": "Plane-wave PAW DFT in our DFT code, at 0 K, with no vibrations or spin–orbit coupling. Every run has a cutoff of 330 eV (the middle of its fade, and below the program's default for many elements) and Gaussian smearing of 0.01 eV. r²SCAN relaxed the structures, at its own lattice. The values in HSE06 and a dielectric-dependent r²SCAN hybrid (8.5% exact exchange, which is 1/ε∞ in r²SCAN) are single points on those. Each supercell's energy follows our DFT code's search for lower electronic states, magnetic ones included. The reference is a perfect supercell of 576 atoms with the same length along the line. Forces are under 0.02 eV/Å, at the k-point (¼, ¼, ¼). Charged cells have Kumagai and Oba's correction, with r²SCAN's static permittivity (a mean of 11.7), and the two cells are aligned by the potential at the atoms farthest from the cores. A charge counts only where our own test finds its carriers bound to the defect, and not spread through the cell or along a core. A carrier that only a hybrid's own relaxation would trap is missed.", "search": "At the core the learned potential PET-MAD made 96 relaxations, from unlike hollows and other places and from random leaps. At each charge of the main search another learned potential relaxed 76 starts. In 72 more in all, the interstitial had changed places with a near atom. DFT relaxed 8 structures: the lowest of those, and at other charges its own lowest. The perfect crystal was searched likewise, with 10 in DFT.", "known_errors": "This kind of calculation missed its small check against measurements. In Si, r²SCAN binds neutral O 44% and neutral B 90% more strongly than measured, and neutral Au 53% more weakly, though measurements average over sites. A weaker check of sites, mostly against images of nitride alloys, passed with 9 of 10: in eight cases in GaN, AlN and diamond (four from one experiment) r²SCAN puts the solute on the observed side of the core, as its size alone would, and in GaN it picks the dislocation that gathers more Al, but not the one that gathers more Mg. Binding energies in other hosts, and the charge levels, are unchecked. In 15 repeats, a cell with 1.8 times the atoms changed r²SCAN's binding by 0.025 eV (3%) on average, and by up to 0.08 eV (20%) for a charged dopant in GaAs. In 5, a longer line changed it by 0.016 eV (1%) on average. In 29 random cases, two searches from different seeds, one twice as wide and neither with exchanges of atoms, gave main values within 0.05 eV in 25. For a vacancy and an interstitial in SiC they differed by 0.6 and 0.7 eV (19 and 66%). In 6 cases the energy at some charge differed by over 0.1 eV, so the other charges and the levels are less sure. On 67 bindings in 14 semiconductors, r²SCAN in VASP differed by 0.024 eV (2%) on average, and at most by 0.18 eV (43%), for Cu in InP. That leaves out five in which VASP ended in another spin state, and those in which it gave no value. In 58 tests of r²SCAN, PBEsol and RPBE on small cells, these settings gave forces within 0.5% of those at 600 eV with the default cores.", "doubts": ["Some of these results are doubtful; see the notes after them."], "charge": {"at_the_core": -1, "in_the_perfect_crystal": 0}, "binding_energy_eV": {"r²SCAN": 1.88, "HSE06": 1.79, "dielectric-dependent r²SCAN hybrid": 1.88}, "by_charge": {"+1": {"r²SCAN at the core": "3 Si at 1.73–1.77 Å, 0.0 μB", "r²SCAN in the perfect crystal": "3 Si at 1.69–1.78 Å, 0.0 μB", "binding_eV": {"r²SCAN": 1.77, "HSE06": 1.79}}, "0": {"r²SCAN at the core": "leaves holes in a band", "r²SCAN in the perfect crystal": "3 Si at 1.72–1.77 Å, 1.0 μB"}, "−1": {"r²SCAN at the core": "2 Si at 1.64–1.65 Å, 0.0 μB", "r²SCAN in the perfect crystal": "2 Si at 1.64 Å, 0.0 μB", "binding_eV": {"r²SCAN": 2.06, "HSE06": 2.08}}, "−3": {"r²SCAN at the core": "not calculated", "r²SCAN in the perfect crystal": "leaves electrons in a band"}}, "charge_levels": {"about": "Transitions between the charges that count, in eV above the perfect crystal's valence edge, so with no shallow, hydrogen-like ones. HSE06 has only the charges that r²SCAN makes stable in or near its gap, at the core or in the crystal. The core's are given only within the window in which the clean core stays neutral, as judged by the clean array's bands and by opening a bond to trap two carriers.", "r²SCAN": {"crystal's_gap": 0.77, "in_the_perfect_crystal": {"+1/0": 0.24, "0/−1": 0.57}, "window": [0.21, 0.54], "at_the_core": {"+1/−1": 0.26}, "binding_eV_with_the_Fermi_level_at_the_window's_ends": [1.77, 2.03]}, "HSE06": {"crystal's_gap": 1.15, "in_the_perfect_crystal": {"+1/0": 0.52, "0/−1": 0.87}, "window": [0.23, 0.93], "at_the_core": {"+1/−1": 0.55}, "binding_eV_with_the_Fermi_level_at_the_window's_ends": [1.79, 2.08]}}, "structures_in_r²SCAN": {"about": "Of the main states. Atoms are given in Å from the guest, with z along the line, and at the core y normal to {001}. The crystal's nearest neighbours are 2.36 Å apart. An interstitial's clean site is the six nearest atoms of the clean cell. A Löwdin charge depends on its basis, and suits only a comparison of the two places.", "clean_core": {"period_ang": 3.85, "in_7.70_ang_of_line": {"rings_of_3_4_5_or_7_atoms": {"5": 4, "7": 4}, "atoms_without_their_four_usual_neighbours": {}}, "shortest_and_longest_bonds_ang": {"Si–Si": [2.27, 2.56]}, "least_and_greatest_bond_angle_deg": [96, 129]}, "at_the_core": {"ang_from_the_core's_middle": 2.3, "side": "away from the extra half-plane (stretched)", "clean_site's_Voronoi_volume_percent_over_the_crystal's": 10.2, "electron's_potential_energy_at_the_clean_site_over_the_far_atoms'_eV": -0.39, "nearest_atoms": "2 Si at 1.64–1.65 Å", "host_atoms_that_moved_over_0.3_bonds": 0, "Lowdin_charge_e": -0.97, "moment_added_to_the_cell_muB": 0.0, "charge_correction_eV": 0.07, "atoms": ["N 0.00 0.00 0.00", "Si 1.20 -1.12 -0.01", "Si -1.60 0.39 -0.01", "Si -1.90 1.63 1.96", "Si -1.90 1.62 -1.98", "Si 3.33 0.12 -0.01", "Si 1.02 -2.55 1.92", "Si 1.01 -2.55 -1.93", "Si -3.32 -1.23 -0.01", "Si -0.31 3.30 1.91", "Si -0.31 3.30 -1.93", "Si 0.92 -1.03 3.81", "Si -1.36 0.20 3.81", "Si 0.92 -1.03 -3.82", "Si -1.36 0.20 -3.83"]}, "in_the_perfect_crystal": {"nearest_atoms": "3 Si at 1.72–1.77 Å", "host_atoms_that_moved_over_0.3_bonds": 1, "Lowdin_charge_e": -0.94, "moment_added_to_the_cell_muB": 1.0, "guest's_Hirshfeld_moment_muB": 0.04, "relaxation_volume_from_the_cell's_pressure_ang3": 4.6, "atoms": ["N 0.00 0.00 0.00", "Si -0.79 -0.72 -1.36", "Si 0.70 -1.07 1.21", "Si -0.25 1.71 -0.41", "Si -0.44 -0.56 3.18", "Si 2.98 -0.56 1.23", "Si 1.88 2.60 -0.68", "Si -1.55 2.59 1.30", "Si 0.71 -1.53 -2.88", "Si -2.86 -1.52 -0.82", "Si -1.44 2.31 -2.47", "Si 2.98 1.79 1.24", "Si -0.43 1.79 3.21", "Si 0.62 -3.53 1.07", "Si 2.88 -0.61 -2.65", "Si -3.76 -0.61 1.17"]}}, "notes_on_the_results": {"doubts": ["So whatever happens over about 5 Å from a core may owe more to the cell than to a lone dislocation."]}, "run_times": ["r²SCAN relaxation of the host alone in the dipole's cell, with a search for lower electronic states, in our DFT code (560 atoms): 302 s on 32 vCPUs (AMD EPYC).", "a search of a defect's sites and shapes, with the learned potential PET-MAD, 2 runs (560 to 576 atoms): 247 to 534 s each on 16 vCPUs (AMD EPYC, Intel Xeon).", "r²SCAN relaxation of the defect in the dipole's cell, with a search for lower electronic states, in our DFT code, 8 runs (561 atoms): 317 to 1,288 s each on 32 vCPUs (AMD EPYC).", "relaxations with a learned potential, and not DFT, 15 runs (561 to 577 atoms): 7 to 31 s each on one shared H100.", "r²SCAN relaxation of the host after the guest has left, in the dipole's cell, with a search for lower electronic states, in our DFT code (560 atoms): 350 s on 32 vCPUs (AMD EPYC).", "HSE06 single point of the defect in the dipole's cell, with a search for lower electronic states, in our DFT code, 2 runs (561 atoms): 43 to 45 s each on one H200.", "HSE06 single point of the host alone in the dipole's cell, with a search for lower electronic states, in our DFT code (560 atoms): 49 s on one H100.", "r²SCAN relaxation of carriers that the clean core traps, in the dipole's cell, with a search for lower electronic states, in our DFT code, 2 runs (560 atoms): 529 to 591 s each on 32 vCPUs (AMD EPYC).", "dielectric-dependent r²SCAN hybrid single point of the defect in the dipole's cell, with a search for lower electronic states, in our DFT code (561 atoms): 66 s on one H200.", "dielectric-dependent r²SCAN hybrid single point of the host alone in the dipole's cell, with a search for lower electronic states, in our DFT code (560 atoms): 56 s on one H200.", "r²SCAN relaxation of the host alone in the perfect supercell, with a search for lower electronic states, in our DFT code (576 atoms): 321 s on 32 vCPUs (AMD EPYC).", "r²SCAN relaxation of the defect in the perfect supercell, with a search for lower electronic states, in our DFT code, 8 runs (577 atoms): 359 to 2,546 s each on 32 vCPUs (AMD EPYC).", "r²SCAN relaxation of the defect in the perfect supercell, with a search for lower electronic states, in our DFT code, 2 runs (577 atoms): 36 to 65 s each on one H100.", "HSE06 single point of the defect in the perfect supercell, with a search for lower electronic states, in our DFT code (577 atoms): 42 s on one H200.", "HSE06 single point of the host alone in the perfect supercell, with a search for lower electronic states, in our DFT code (576 atoms): 47 s on one H100.", "HSE06 single point of the defect in the perfect supercell, with a search for lower electronic states, in our DFT code, 2 runs (577 atoms): 51 to 54 s each on one H100.", "dielectric-dependent r²SCAN hybrid single point of the defect in the perfect supercell, with a search for lower electronic states, in our DFT code (577 atoms): 63 s on one H200.", "dielectric-dependent r²SCAN hybrid single point of the host alone in the perfect supercell, with a search for lower electronic states, in our DFT code (576 atoms): 56 s on one H200."]}